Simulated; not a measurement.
{"material": "amorphous Ga₀.₇Ti₀.₃O₁N₀.₄₃ on monolayer MoS₂", "family": "amorphous insulators on monolayer channels", "design": {"channel": "MoS2", "host": "Ga", "guest": "Ti", "share": 0.3, "nitrogen": 0.3}, "what": "one periodic stack of amorphous Ga₀.₇Ti₀.₃O₁N₀.₄₃ and monolayer MoS₂, with two interfaces", "formula": "Ga38Mo12Ti16H8N24O57S24", "method": "A stack is periodic, with one perfect trigonal prismatic sheet of 12 formula units between the two faces of a film of the insulator. The film was melted and quenched alone by the learned potential PET-MAD, with every mass set to 25 u, and four hydrogens on each face, which extra anions balance (two H₂O in an oxide). Restraints kept it within 21 Å, the anions apart, and each hydrogen on an anion near its face. That potential, with D3's dispersion, laid the sheet on the film and set the stack's height. Then r²SCAN+rVV10 relaxed its atoms for up to about eight steps at Γ, and r²SCAN at one other k-point lined up the sheet and the film's middle by the potentials at their atoms. The insulator's edges are medians over 6 cells of the glass alone, which PET-MAD quenched and r²SCAN relaxed. They are from PBE0 with 1/ε∞ of exact exchange, in one snapshot of PET-MAD's zero-point and 300 K vibrations. The sheet is cut from the 2H crystal, as r²SCAN+rVV10 relaxes that. Its edges are the free sheet's in HSE06, each moved as spin–orbit coupling moves r²SCAN's. The code is our DFT code, but for the crystal, the spin–orbit shifts and the glass's ε∞, which are VASP's.", "check_against_measurements": {"summary": "This method failed its check, against 20 barriers for holes by photoemission on MoS₂ and WS₂ of one or more layers. A change of insulator was 1.31 eV off (root mean square), where 0.5 was allowed and predicting no change gives 1.28. The values were 1.0 eV off, and the worst, one each of TiO₂ and ZnO, 2.5 eV. Three changes of channel on silica were 0.95 eV off, against 0.57. Six conduction edges by internal photoemission were from 0.4 eV too low to 1.4 eV too high. These figures are from before hydrogen was tethered to the anions in the melt. The channel's gap, which the barrier for electrons subtracts, is unchecked, as are the density, the permittivity and the bonds.", "properties": {}}, "caveats": ["The barriers rest on the dipoles of the film's faces, which the potential and the assumed amount of hydrogen set, and the standard errors leave that out. The potential feels no long-range field, and nothing keeps a film unpolarised. So a stack's barriers are for the film's middle, between faces whose own can differ by 2 eV. An insulator that is grown on a sheet may meet it quite differently, and its screening of the sheet's gap isn't included.", "A stack has a gap if r²SCAN gives it over 0.3 eV at its one k-point. The others are averaged in, and the mean is unsound if they are the majority.", "By our own rule, a cell is partly crystallised if its cations' strongest Bragg peak is over half a perfect crystal's. Glassy ones have 0.15 to 0.4 of it, and some lie between.", "The hybrid's gaps of these glasses can miss those of real films by about 2 eV either way. Silica's is 9.9 eV against a measured 8.9 (Afanas'ev and Stesmans, 2000).", "The quick quench leaves defects in some films, such as molecules of water, or silicon with under four anions."], "this_stack": {"electron_barrier_ev": 1.046, "hole_barrier_ev": 1.024, "r2scan_gap_at_one_k_point_ev": 1.777}, "mean_of_all_stacks": {"electron_barrier_ev": 0.887, "hole_barrier_ev": 1.184, "percent_with_a_gap": 87.5}, "partly_crystallised": false, "strongest_bragg_peak_of_the_cations": 0.181, "closest_pair_across_without_hydrogen": {"atoms": "S–O", "angstrom": 2.97}, "hydrogens_on_no_anion": 0, "oxygens_with_two_or_more_hydrogens": 0, "quench_ps": 15.3, "structure_from_learned_potential": {"lattice_angstrom": [[11.0, 0.0, 0.0], [-5.5, 9.526, 0.0], [0.0, 0.0, 25.716]], "sites_fractional": [["Mo", 0.1432, 0.6538, 0.063], ["S", 0.8083, 0.3192, 0.0024], ["S", 0.8117, 0.3226, 0.1228], ["Mo", 0.3091, 0.986, 0.0644], ["S", 0.9777, 0.6544, 0.0022], ["S", 0.9745, 0.6534, 0.1225], ["Mo", 0.1436, 0.1541, 0.0627], ["S", 0.8105, 0.8217, 0.0016], ["S", 0.8088, 0.8198, 0.1226], ["Mo", 0.3098, 0.4869, 0.0624], ["S", 0.9768, 0.1533, 0.0021], ["S", 0.9767, 0.154, 0.1229], ["Mo", 0.4766, 0.8203, 0.0631], ["S", 0.1436, 0.4877, 0.002], ["S", 0.1432, 0.4869, 0.1232], ["Mo", 0.4757, 0.3203, 0.0629], ["S", 0.1451, 0.9879, 0.0028], ["S", 0.1416, 0.9872, 0.1236], ["Mo", 0.6427, 0.6548, 0.0615], ["S", 0.3098, 0.32, 0.002], ["S", 0.3094, 0.3211, 0.1232], ["Mo", 0.8098, 0.9868, 0.0626], ["S", 0.4753, 0.6545, 0.0019], ["S", 0.4768, 0.6532, 0.1228], ["Mo", 0.6434, 0.1532, 0.0639], ["S", 0.3106, 0.8217, 0.0032], ["S", 0.3099, 0.8194, 0.1241], ["Mo", 0.8089, 0.4874, 0.0621], ["S", 0.4747, 0.1502, 0.0048], ["S", 0.477, 0.1552, 0.1244], ["Mo", 0.9761, 0.8206, 0.0624], ["S", 0.6418, 0.4862, 0.0015], ["S", 0.6422, 0.4904, 0.1214], ["Mo", 0.9769, 0.3205, 0.0623], ["S", 0.6429, 0.9873, 0.0028], ["S", 0.6439, 0.9864, 0.1238], ["Ga", 0.4232, 0.1399, 0.7254], ["Ti", 0.2247, 0.3769, 0.611], ["Ga", 0.6586, 0.1962, 0.5214], ["O", 0.9999, 0.5404, 0.6137], ["Ga", 0.5905, 0.9185, 0.3809], ["Ti", 0.3149, 0.175, 0.5248], ["Ga", 0.0776, 0.6436, 0.6782], ["Ti", 0.2811, 0.936, 0.3904], ["O", 0.5148, 0.4961, 0.4564], ["O", 0.8915, 0.2342, 0.766], ["O", 0.5719, 0.7564, 0.6096], ["O", 0.7048, 0.9348, 0.3222], ["Ga", 0.6013, 0.1158, 0.6367], ["Ga", 0.8696, 0.1748, 0.6156], ["Ti", 0.4155, 0.2355, 0.8392], ["O", 0.2088, 0.5262, 0.3141], ["N", 0.9576, 0.6951, 0.7129], ["O", 0.7585, 0.5238, 0.5042], ["N", 0.9209, 0.4936, 0.3123], ["Ti", 0.329, 0.4051, 0.4334], ["O", 0.9094, 0.7614, 0.5715], ["Ga", 0.3557, 0.5032, 0.3055], ["O", 0.1729, 0.3413, 0.7525], ["O", 0.8388, 0.3794, 0.6876], ["N", 0.3581, 0.2438, 0.7641], ["O", 0.9536, 0.2329, 0.3557], ["O", 0.6042, 0.1867, 0.7522], ["N", 0.448, 0.5827, 0.7764], ["O", 0.8041, 0.7313, 0.8022], ["O", 0.0529, 0.0173, 0.7526], ["O", 0.6438, 0.3399, 0.3977], ["Ga", 0.6176, 0.5803, 0.7963], ["Ga", 0.7808, 0.4944, 0.3588], ["N", 0.7002, 0.4023, 0.2195], ["N", 0.0792, 0.953, 0.4094], ["Ga", 0.7127, 0.0879, 0.7446], ["O", 0.4521, 0.7876, 0.6967], ["O", 0.6939, 0.7619, 0.5141], ["O", 0.1202, 0.3987, 0.5562], ["Ti", 0.2896, 0.968, 0.6258], ["Ga", 0.9922, 0.8861, 0.6967], ["O", 0.9982, 0.0651, 0.843], ["O", 0.1049, 0.0401, 0.5246], ["O", 0.5263, 0.6762, 0.3007], ["N", 0.5076, 0.2307, 0.5063], ["Ga", 0.7177, 0.734, 0.3259], ["Ga", 0.9269, 0.3462, 0.8272], ["O", 0.8436, 0.5838, 0.882], ["N", 0.8029, 0.8155, 0.6824], ["N", 0.3047, 0.0062, 0.5578], ["O", 0.2417, 0.2337, 0.4626], ["Ga", 0.6035, 0.3849, 0.4628], ["Ga", 0.7563, 0.969, 0.5182], ["O", 0.0061, 0.425, 0.4175], ["N", 0.7249, 0.0657, 0.6714], ["O", 0.2764, 0.5619, 0.6219], ["N", 0.8541, 0.0088, 0.5849], ["O", 0.7881, 0.2809, 0.8734], ["Ti", 0.5492, 0.1576, 0.3558], ["Ga", 0.2418, 0.5419, 0.7865], ["O", 0.8092, 0.3099, 0.4784], ["O", 0.0811, 0.7007, 0.2295], ["O", 0.4628, 0.942, 0.6076], ["Ga", 0.5694, 0.4074, 0.2645], ["O", 0.393, 0.3909, 0.2641], ["O", 0.3679, 0.0466, 0.8315], ["Ti", 0.1459, 0.5719, 0.5667], ["O", 0.3373, 0.7263, 0.5378], ["O", 0.3737, 0.4013, 0.6637], ["N", 0.4503, 0.961, 0.361], ["O", 0.5021, 0.7707, 0.4298], ["N", 0.6341, 0.4924, 0.7313], ["O", 0.261, 0.2387, 0.8537], ["N", 0.6819, 0.5017, 0.6159], ["O", 0.5352, 0.2491, 0.9006], ["Ga", 0.8112, 0.1218, 0.3103], ["Ga", 0.8061, 0.4217, 0.6187], ["O", 0.3393, 0.384, 0.3636], ["Ti", 0.4167, 0.7551, 0.6309], ["N", 0.4602, 0.1677, 0.6525], ["O", 0.1518, 0.1212, 0.2991], ["Ga", 0.0063, 0.3498, 0.7125], ["N", 0.116, 0.4493, 0.8399], ["Ga", 0.7192, 0.3776, 0.7391], ["Ga", 0.7151, 0.3957, 0.8772], ["Ga", 0.3264, 0.7022, 0.4622], ["N", 0.9017, 0.6074, 0.4128], ["Ga", 0.746, 0.6269, 0.6793], ["O", 0.8836, 0.2292, 0.2464], ["N", 0.8946, 0.0863, 0.466], ["Ga", 0.0522, 0.0639, 0.4576], ["N", 0.3319, 0.3081, 0.5733], ["Ga", 0.4238, 0.4278, 0.7312], ["O", 0.2216, 0.7691, 0.6349], ["O", 0.6621, 0.5345, 0.3197], ["Ga", 0.3266, 0.231, 0.3216], ["O", 0.2671, 0.5202, 0.4495], ["Ga", 0.0664, 0.9602, 0.3331], ["Ti", 0.9305, 0.5072, 0.4626], ["N", 0.7474, 0.2443, 0.5888], ["Ti", 0.9251, 0.6542, 0.7884], ["Ti", 0.168, 0.1982, 0.7871], ["Ga", 0.9746, 0.9043, 0.8133], ["Ti", 0.7432, 0.6385, 0.552], ["Ga", 0.997, 0.9565, 0.5812], ["O", 0.305, 0.8581, 0.4565], ["O", 0.327, 0.7476, 0.7969], ["Ti", 0.871, 0.216, 0.4279], ["O", 0.6947, 0.1101, 0.4014], ["Ga", 0.0409, 0.4338, 0.3453], ["O", 0.583, 0.4271, 0.8374], ["O", 0.36, 0.1273, 0.3813], ["Ga", 0.6166, 0.696, 0.4486], ["Ti", 0.4105, 0.9239, 0.5281], ["Ga", 0.4802, 0.3423, 0.6221], ["O", 0.6968, 0.2026, 0.3058], ["O", 0.1127, 0.9726, 0.6394], ["O", 0.0746, 0.6063, 0.5075], ["O", 0.1262, 0.5403, 0.7242], ["N", 0.0798, 0.8076, 0.8176], ["O", 0.0426, 0.2802, 0.6509], ["O", 0.6469, 0.9355, 0.7852], ["O", 0.1668, 0.8411, 0.3351], ["Ti", 0.2704, 0.8834, 0.796], ["Ga", 0.0139, 0.6963, 0.2938], ["Ga", 0.8088, 0.3549, 0.2606], ["Ga", 0.4987, 0.7767, 0.7639], ["O", 0.8561, 0.4613, 0.7913], ["O", 0.4882, 0.2345, 0.2999], ["N", 0.9104, 0.7885, 0.3136], ["Ga", 0.7256, 0.8992, 0.644], ["N", 0.5995, 0.0019, 0.514], ["N", 0.7412, 0.7716, 0.3976], ["O", 0.2937, 0.9491, 0.7293], ["Ga", 0.9127, 0.7793, 0.4026], ["H", 0.9737, 0.2545, 0.2316], ["H", 0.7657, 0.4999, 0.205], ["H", 0.1519, 0.7942, 0.22], ["H", 0.5201, 0.7584, 0.2923], ["H", 0.54, 0.1663, 0.9093], ["H", 0.1372, 0.5036, 0.8738], ["H", 0.0318, 0.0859, 0.8784], ["H", 0.9156, 0.6062, 0.9077]]}, "structure_after_r2scan": {"lattice_angstrom": [[11.0, 0.0, 0.0], [-5.5, 9.526, 0.0], [0.0, 0.0, 25.716]], "sites_fractional": [["Mo", 0.0803, 0.6148, 0.0618], ["S", 0.7463, 0.2815, 0.0007], ["S", 0.7468, 0.2816, 0.1218], ["Mo", 0.2456, 0.9477, 0.0619], ["S", 0.9144, 0.6154, 0.0013], ["S", 0.9126, 0.6148, 0.1216], ["Mo", 0.08, 0.1151, 0.0612], ["S", 0.7468, 0.782, 0.0002], ["S", 0.746, 0.7817, 0.1219], ["Mo", 0.2465, 0.4483, 0.0612], ["S", 0.9136, 0.1153, 0.0002], ["S", 0.9131, 0.115, 0.1218], ["Mo", 0.4135, 0.7819, 0.0611], ["S", 0.08, 0.4488, 0.0005], ["S", 0.0796, 0.4475, 0.1223], ["Mo", 0.4127, 0.2818, 0.0612], ["S", 0.08, 0.9483, 0.0006], ["S", 0.0789, 0.9483, 0.1224], ["Mo", 0.5797, 0.6153, 0.0608], ["S", 0.2464, 0.2818, 0.0003], ["S", 0.2463, 0.2818, 0.1221], ["Mo", 0.7466, 0.9486, 0.0609], ["S", 0.4127, 0.6151, 0.0003], ["S", 0.4134, 0.615, 0.1219], ["Mo", 0.5796, 0.1149, 0.0614], ["S", 0.2461, 0.7817, 0.0008], ["S", 0.2475, 0.7814, 0.1222], ["Mo", 0.7457, 0.4478, 0.0611], ["S", 0.4106, 0.1129, 0.0015], ["S", 0.4132, 0.1155, 0.1225], ["Mo", 0.913, 0.7821, 0.0613], ["S", 0.5793, 0.4485, 0.0003], ["S", 0.5793, 0.4489, 0.1216], ["Mo", 0.9131, 0.2815, 0.0609], ["S", 0.5797, 0.9487, 0.0003], ["S", 0.5803, 0.9484, 0.122], ["Ga", 0.4388, 0.147, 0.7259], ["Ti", 0.2396, 0.3838, 0.6106], ["Ga", 0.677, 0.2051, 0.5213], ["O", 0.0153, 0.549, 0.6148], ["Ga", 0.6291, 0.9217, 0.3828], ["Ti", 0.3314, 0.1828, 0.5245], ["Ga", 0.0935, 0.6523, 0.6795], ["Ti", 0.3104, 0.9393, 0.3878], ["O", 0.5352, 0.5069, 0.4554], ["O", 0.9062, 0.2397, 0.7655], ["O", 0.5876, 0.7619, 0.6092], ["O", 0.7346, 0.953, 0.3154], ["Ga", 0.6154, 0.1222, 0.6365], ["Ga", 0.8844, 0.182, 0.6157], ["Ti", 0.4286, 0.2409, 0.8403], ["O", 0.2227, 0.5386, 0.3135], ["N", 0.9728, 0.7026, 0.7148], ["O", 0.7709, 0.5261, 0.5087], ["N", 0.9326, 0.5106, 0.3146], ["Ti", 0.3468, 0.4161, 0.434], ["O", 0.9268, 0.7698, 0.5724], ["Ga", 0.3709, 0.5163, 0.3064], ["O", 0.1886, 0.3472, 0.752], ["O", 0.8546, 0.3865, 0.6879], ["N", 0.374, 0.2502, 0.7654], ["O", 0.9737, 0.253, 0.3563], ["O", 0.6195, 0.1934, 0.7527], ["N", 0.4627, 0.5886, 0.7769], ["O", 0.8187, 0.7395, 0.8027], ["O", 0.0701, 0.0255, 0.7535], ["O", 0.6621, 0.3474, 0.398], ["Ga", 0.6322, 0.5858, 0.7973], ["Ga", 0.7919, 0.5107, 0.3606], ["N", 0.7183, 0.4238, 0.221], ["N", 0.092, 0.9661, 0.4099], ["Ga", 0.7273, 0.0941, 0.744], ["O", 0.4663, 0.7927, 0.6964], ["O", 0.7173, 0.7723, 0.5129], ["O", 0.1348, 0.4061, 0.5566], ["Ti", 0.3044, 0.976, 0.6253], ["Ga", 0.0086, 0.8932, 0.6973], ["O", 0.0122, 0.0725, 0.8434], ["O", 0.1221, 0.0526, 0.5255], ["O", 0.5371, 0.6933, 0.3007], ["N", 0.5235, 0.2362, 0.5061], ["Ga", 0.7345, 0.7614, 0.3229], ["Ga", 0.9427, 0.3508, 0.8266], ["O", 0.8583, 0.5873, 0.8787], ["N", 0.8191, 0.8232, 0.6826], ["N", 0.319, 0.0122, 0.5574], ["O", 0.2644, 0.2437, 0.4622], ["Ga", 0.6208, 0.3926, 0.4633], ["Ga", 0.7769, 0.9813, 0.5175], ["O", 0.0157, 0.4487, 0.4166], ["N", 0.7389, 0.0714, 0.671], ["O", 0.292, 0.5695, 0.6219], ["N", 0.8705, 0.0166, 0.585], ["O", 0.805, 0.2869, 0.8735], ["Ti", 0.5734, 0.1661, 0.3561], ["Ga", 0.2572, 0.5472, 0.7865], ["O", 0.8257, 0.3229, 0.4782], ["O", 0.0731, 0.7123, 0.2273], ["O", 0.4779, 0.9493, 0.6068], ["Ga", 0.5894, 0.428, 0.2669], ["O", 0.4107, 0.4056, 0.2648], ["O", 0.3833, 0.0534, 0.8338], ["Ti", 0.159, 0.5797, 0.5672], ["O", 0.3498, 0.7344, 0.5389], ["O", 0.3858, 0.4049, 0.6646], ["N", 0.4798, 0.965, 0.3612], ["O", 0.5078, 0.7705, 0.4329], ["N", 0.6498, 0.4991, 0.7326], ["O", 0.2745, 0.2451, 0.8543], ["N", 0.6977, 0.51, 0.6176], ["O", 0.5515, 0.2546, 0.903], ["Ga", 0.8385, 0.1407, 0.308], ["Ga", 0.8208, 0.4294, 0.619], ["O", 0.3546, 0.395, 0.364], ["Ti", 0.4328, 0.7621, 0.6302], ["N", 0.4741, 0.1741, 0.6529], ["O", 0.1767, 0.1315, 0.2983], ["Ga", 0.0205, 0.3571, 0.7121], ["N", 0.1321, 0.4505, 0.8399], ["Ga", 0.7352, 0.3841, 0.7394], ["Ga", 0.7282, 0.3976, 0.8765], ["Ga", 0.3341, 0.7035, 0.4635], ["N", 0.8927, 0.6247, 0.4177], ["Ga", 0.7632, 0.6342, 0.6807], ["O", 0.9142, 0.2608, 0.2463], ["N", 0.9163, 0.1054, 0.4669], ["Ga", 0.0714, 0.0786, 0.4581], ["N", 0.3494, 0.3173, 0.5731], ["Ga", 0.4388, 0.4334, 0.7317], ["O", 0.237, 0.7783, 0.6361], ["O", 0.6747, 0.5561, 0.3225], ["Ga", 0.3493, 0.2453, 0.3215], ["O", 0.2724, 0.5195, 0.4517], ["Ga", 0.0919, 0.9748, 0.335], ["Ti", 0.9395, 0.5241, 0.4631], ["N", 0.7625, 0.2519, 0.5892], ["Ti", 0.9378, 0.6601, 0.7911], ["Ti", 0.1832, 0.2058, 0.7877], ["Ga", 0.9891, 0.9123, 0.8138], ["Ti", 0.7594, 0.6482, 0.5535], ["Ga", 0.0137, 0.9654, 0.5817], ["O", 0.3197, 0.8637, 0.4565], ["O", 0.3412, 0.7531, 0.7974], ["Ti", 0.8896, 0.2326, 0.428], ["O", 0.716, 0.1182, 0.4014], ["Ga", 0.0552, 0.4526, 0.3454], ["O", 0.5964, 0.4306, 0.8381], ["O", 0.3834, 0.1292, 0.3804], ["Ga", 0.6298, 0.705, 0.4487], ["Ti", 0.4282, 0.9328, 0.5271], ["Ga", 0.4965, 0.3512, 0.6228], ["O", 0.7177, 0.2143, 0.3051], ["O", 0.1299, 0.9819, 0.64], ["O", 0.0869, 0.6139, 0.5083], ["O", 0.1418, 0.5469, 0.7247], ["N", 0.0951, 0.8154, 0.818], ["O", 0.0574, 0.2874, 0.651], ["O", 0.6596, 0.9425, 0.7851], ["O", 0.1838, 0.8492, 0.3342], ["Ti", 0.2872, 0.8903, 0.798], ["Ga", 0.0236, 0.7094, 0.2946], ["Ga", 0.8245, 0.3729, 0.2622], ["Ga", 0.5126, 0.7825, 0.7637], ["O", 0.8744, 0.4681, 0.7909], ["O", 0.5146, 0.2543, 0.3021], ["N", 0.9258, 0.8047, 0.3178], ["Ga", 0.7413, 0.9057, 0.6436], ["N", 0.6181, 0.0106, 0.5138], ["N", 0.7449, 0.8101, 0.3958], ["O", 0.3096, 0.9566, 0.732], ["Ga", 0.9171, 0.8016, 0.4011], ["H", 0.0109, 0.3007, 0.2358], ["H", 0.7844, 0.5202, 0.2057], ["H", 0.1646, 0.7912, 0.2203], ["H", 0.5239, 0.7712, 0.2914], ["H", 0.5558, 0.1705, 0.91], ["H", 0.1545, 0.4987, 0.875], ["H", 0.0431, 0.0943, 0.8791], ["H", 0.9261, 0.6183, 0.9065]]}, "definitions": "The barrier for holes is the channel's valence edge less the insulator's, and that for electrons is the insulator's conduction edge less the channel's. By our own rule, the glass's valence edge passes over one filled level for every 20 anions, which in oxides usually puts it 0.2 to 0.7 eV under the highest, and with nitrogen can put it further. Its conduction edge passes over up to as many empty levels that are spread over fewer than ten atoms.", "run_times": ["r²SCAN and HSE06 on the channel in our DFT code, 2 runs (3 to 12 atoms): 8 to 30 s each on 16 vCPUs (AMD EPYC, Intel Xeon).", "melt, quench and vibrations of the glass with PET-MAD, 6 runs (122 atoms): 1,941 to 3,144 s each on 4 vCPUs (AMD EPYC).", "r²SCAN relaxation of the glass in our DFT code, 6 runs (122 atoms): 311 to 630 s each on 16 vCPUs (AMD EPYC, Intel Xeon).", "levels of the glass in our DFT code, once with HSE06 and twice with dielectric-dependent PBE0, 6 runs (122 atoms): 480 to 1,030 s each on 16 vCPUs (AMD EPYC, Intel Xeon).", "melt and quench of the film with PET-MAD, 16 runs (143 atoms): 1,013 to 3,450 s each on 4 vCPUs (AMD EPYC, Intel Xeon).", "relaxation of the sheet on the film with PET-MAD and D3, 16 runs (179 atoms): 455 to 919 s each on 4 vCPUs (AMD EPYC).", "r²SCAN+rVV10 relaxation of the stack in our DFT code, 16 runs (179 atoms): 74 to 144 s each on 16 vCPUs (AMD EPYC, Intel Xeon)."]}